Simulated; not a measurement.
{"material": "amorphous Al₅₂Si₄₈ oxide", "nominal_atomic_percent": {"Al": 18.98, "O": 63.5, "Si": 17.52}, "how_its_cells_were_made": "The learned potential PET-MAD-S 1.6 cooled 6 melts of about 100 atoms (starting temperature 3800 to 4300 K) at 84 to 94 K/ps, with its pressure corrected to DFT's, to 45% of their starting temperature, and then to 300 K in a few ps. VASP, in r²SCAN+rVV10 without spin, then relaxed each glass's atoms and volume at 0 K. Springs kept the hot anions from pairing. So fast a quench leaves more disorder than a real glass has, and the composition may really crystallise or unmix.", "cell": "Number 4 of 6. One cell's values scatter about the glass's.", "atoms_in_the_cell": {"Al": 20, "O": 66, "Si": 18}, "structure": {"method": "A learned potential's quench, last relaxed in r²SCAN+rVV10 by our DFT code.", "cubic_cell_side_angstrom": 11.258, "positions_angstrom": {"Al": [[5.49, 3.81, 8.24], [0.3, 3.78, 3.23], [0.68, 3.02, 11.25], [7.07, 5.57, 6.44], [6.59, 11.04, 6.64], [9.07, 6.32, 1.38], [8.79, 7.41, 4.3], [9.88, 3.99, 9.55], [9.29, 4.32, 4.58], [3.47, 7.9, 8.32], [9.2, 3.22, 1.4], [11.16, 6.25, 3.98], [4.78, 10.36, 8.58], [1.79, 10.63, 8.31], [8.08, 11.18, 8.68], [3.17, 1.52, 9.84], [2.27, 2.18, 2.53], [10.92, 9.3, 4.5], [8.51, 10.49, 4.52], [8.09, 2.78, 7.07]], "O": [[8.43, 1.73, 1.28], [0.85, 5.47, 2.66], [5.04, 8.46, 9.08], [1.09, 9.58, 3.6], [9.26, 3.48, 8.05], [6.58, 4.22, 9.49], [8.9, 5.42, 9.95], [2.45, 0.56, 2.98], [2.05, 1.25, 8.37], [0.35, 3.14, 9.25], [2.04, 7.03, 0.93], [4.58, 7.5, 3.22], [8.4, 5.69, 5.3], [7.3, 6.34, 7.95], [2.93, 7.0, 9.7], [6.1, 9.33, 2.04], [10.15, 10.72, 5.38], [6.77, 9.21, 10.87], [10.78, 7.6, 4.99], [7.67, 1.11, 7.35], [5.8, 3.62, 0.89], [3.41, 9.54, 2.22], [9.26, 9.1, 3.75], [10.91, 1.35, 7.24], [7.29, 9.98, 5.56], [9.56, 6.32, 3.12], [3.17, 9.61, 8.08], [8.48, 2.86, 5.29], [6.55, 10.37, 8.3], [4.81, 0.01, 6.74], [0.72, 2.72, 1.83], [11.01, 4.7, 4.79], [1.72, 3.06, 4.06], [4.02, 5.35, 0.31], [6.71, 3.9, 6.86], [8.1, 4.71, 1.44], [10.65, 6.39, 0.69], [0.94, 10.45, 9.79], [4.12, 0.12, 9.79], [0.74, 10.24, 7.0], [1.25, 10.39, 1.12], [1.42, 3.25, 6.77], [6.07, 1.64, 5.32], [10.52, 0.51, 0.2], [6.0, 5.45, 2.88], [8.2, 0.55, 10.23], [5.46, 6.05, 5.45], [3.08, 4.83, 5.44], [3.38, 7.2, 6.74], [9.8, 3.53, 3.02], [8.49, 10.37, 1.21], [1.66, 1.45, 10.99], [9.49, 10.47, 7.98], [8.07, 7.7, 1.3], [3.51, 2.16, 5.51], [10.17, 3.4, 11.22], [7.08, 7.56, 4.14], [3.46, 3.08, 1.7], [4.8, 2.3, 7.78], [4.46, 5.1, 7.73], [4.56, 7.87, 0.43], [1.34, 4.66, 0.11], [6.94, 3.12, 3.24], [8.05, 0.73, 3.81], [3.89, 3.03, 10.31], [6.53, 6.61, 10.41]], "Si": [[4.0, 5.79, 6.38], [10.6, 11.0, 6.96], [0.8, 2.28, 7.92], [7.39, 5.61, 9.41], [3.28, 6.71, 11.21], [0.76, 0.01, 11.14], [4.74, 1.59, 6.36], [4.67, 8.62, 2.05], [7.35, 2.03, 4.35], [0.86, 5.88, 1.02], [2.02, 10.34, 2.54], [6.65, 4.23, 2.09], [5.8, 6.68, 3.9], [2.41, 3.35, 5.51], [7.45, 9.15, 1.1], [8.89, 0.48, 0.4], [5.81, 8.02, 10.41], [4.23, 3.74, 0.46]]}}, "density": {"method": "The volume that VASP's r²SCAN+rVV10 gave after the learned potential's quench.", "known_error": "It was 4% from the measured density (root mean square) in 45 oxide glasses and dense films.", "g_per_cm3": 2.45}, "thermal_conductivity": {"method": "Calculated by the harmonic theory of Allen and Feldman, in r²SCAN+rVV10 without spin, by our plane-wave PAW DFT code. That relaxed the cell's atoms again at its volume, to 0.003 eV/Å, and found its force constants by perturbation theory, at 500 eV and Γ. They were interpolated to 4×4×4 wavevectors, with the long-ranged forces of the Born charges. A mode's diffusivity sums its couplings to the others by the heat flux, and we gave that sum's delta function a Gaussian's standard deviation of 1.4 meV, which is four spacings of the lower half of the modes. The modes have Bose–Einstein statistics, and the structure is frozen at every temperature. Anharmonicity, the long free paths of sound waves, any electrons' heat and a film's interfaces are left out.", "known_error": "It usually reads low, and it failed its check on films. For about 55 bulk oxide glasses at room temperature, it gave a median 0.8 of the measured value, and 0.65 to 1.1 for eight in ten. About a quarter of those were measured as diffusivities, which we multiplied by our own heat capacities. For 19 oxide and nitride films the median was 0.8 too, but that range was 0.5 to 1.6, and it predicted the changes between one laboratory's films no better than assuming none. In–Zn and In–Ga–Zn oxides read 0.45 to 0.75, and no oxide of Hf or Zr could be checked. Other temperatures are nearly unchecked, and the cold values can be much lower still, as Si₃N₄'s was at 100 K.", "at_300_k_w_per_m_k": 0.957, "along_x_y_and_z_at_300_k_w_per_m_k": [1.07, 0.912, 0.892], "by_temperature_w_per_m_k": {"100 K": 0.442, "150 K": 0.636, "200 K": 0.777, "250 K": 0.88, "300 K": 0.957, "400 K": 1.06, "500 K": 1.12, "600 K": 1.16}}, "dielectric_response": {"method": "Perturbation theory in r²SCAN+rVV10 by our DFT code, on a shifted 2×2×2 mesh, with the ions' part from the harmonic modes at Γ. One soft mode can dominate that part in a cell.", "known_error": "These weren't themselves checked against measurements. In 356 oxide cells both constants were a median 2% above those of a method in VASP, whose static constant erred by about 25% against measured oxides. That one was 1.6 to 1.8 times too high for five of nine films with much La or Zr, and only 0.4 to 0.6 of the four highest measured constants, those of Nb₂O₅, SrTa₂O₆, LaLuO₃ and a bismuth borate.", "electronic_dielectric_constant": 2.32, "static_dielectric_constant": 5.18, "mean_born_charges_e": {"Al": 2.61, "O": -1.66, "Si": 3.2}}, "run_times": ["r²SCAN+rVV10 relaxation, perturbation theory with a field and Allen–Feldman sums in our DFT code (104 atoms): 465 s on 16 vCPUs (AMD EPYC)."]}